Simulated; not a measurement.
{"formula": "CaGe2O5", "space_group": "Pbam", "property": "point defect", "of": {"defect": "interstitial Ge"}, "method": {"name": "HSE06 supercell at one k-point, with the atoms held where r²SCAN left them after a search in PBEsol, and corrected for its size", "program": "VASP 6.6.1, with our DFT code for the band gap and the permittivities, and pydefect 0.10.1 for the correction", "known_error": "This sort of defect wasn't checked systematically, but donors' levels deeper than 0.1 eV were 0.3 eV from measured ones on average, and anion vacancies' 0.5 eV."}, "notes": ["Charges from +4 to 0 were calculated, in a supercell of 128 atoms whose images lie 11.4 Å apart. There, at one mean-value k-point, away from Γ, VASP relaxed 19 defect structures with PBEsol, and then, with r²SCAN, the best at each charge that the defect held. A relaxation stops, often at its first step in the second functional, once it is predicted to gain under 4 meV more in the first or 8 meV in the second, and that gain is counted. One that runs out of steps may have up to 50 meV left. The size correction (after Kumagai and Oba) uses a static permittivity of 9.2 to 10.8 by axis.", "Only its likeliest places were calculated, so a lower one may have been missed. Only the nearest neighbours are listed, so longer bonds may be left out.", "The remaining notes are on the crystal's structure and ground state.", "The measured crystal that matches it was made under high pressure, and may be only metastable at normal pressure.", "The gap in r²SCAN is typically 20 to 30% too narrow, by our tests."], "caution": "Some of these results are doubtful; see the notes after them.", "structure": {"cell": {"a": 7.314, "b": 8.294, "c": 5.722}, "sites": [["Ca", "4g", 0.1352, 0.3337, 0], ["Ge", "4e", 0, 0, 0.2466], ["Ge", "4h", 0.1086, 0.6458, 0.5], ["O", "4f", 0, 0.5, 0.2918], ["O", "4g", 0.1573, 0.0552, 0], ["O", "4h", 0.1567, 0.0719, 0.5], ["O", "8i", 0.1057, 0.7926, 0.2602]], "relaxed_in": "r²SCAN", "starting_structure": "a measured one from the Crystallography Open Database"}, "values": {"host_band_gap_eV": 4.88, "stable_charges": [4, 2, 0], "further_charges_may_be_stable": true, "transition_levels": [{"charges": "+4/+2", "above_valence_band_eV": 2.68, "below_conduction_band_eV": 2.2}, {"charges": "+2/0", "above_valence_band_eV": 3.54, "below_conduction_band_eV": 1.34}]}, "ground_state": {"method": "r²SCAN", "program": "our DFT code", "energy_above_hull_meV_per_atom": 0, "magnetic_order": "none"}, "notes_on_the_results": {"notes": ["VASP then ran HSE06 on five of the defect's structures and on the perfect cell, with the atoms held. Those are the states that were stable in r²SCAN or might become so, and the hybrid hasn't tested any other charge. The valence-band top is the perfect cell's highest level, moved by r²SCAN's step from its k-point to the true top, and the gap of 4.9 eV is HSE06's by our DFT code.", "As the Fermi level rises through the gap, the defect's charge goes from +4 to +2, then 0. (+4/+2) lies 2.68 eV above the valence-band top and 2.20 eV below the conduction-band bottom. It takes more than one electron at once (negative U), and there the charge +3 lies 0.83 eV higher. (+2/0) lies 3.54 eV above the valence-band top and 1.34 eV below the conduction-band bottom. It takes more than one electron at once (negative U), and there the charge +1 lies 0.37 eV higher. No negative state was found to be stable in the gap.", "Counting from the valence-band top, the study from r²SCAN's energies, in the same gap, has (+4/+2) at 2.60 eV; (+2/0) at 3.57 eV.", "At a charge of +2, it has 3 O at 1.91 Å. At a charge of 0, it has 3 O at 1.88 to 2.14 Å and 1 Ge at 2.29 Å. At a charge of +4, it has 5 O at 1.78 to 1.85 Å.", "No run was made at a negative charge, since the search stops where PBEsol shows no level of the defect's own for more electrons, so such a state isn't ruled out.", "HSE06 often makes so wide a gap too narrow, by a few tenths of an eV or, in the widest, by over 2 eV, so levels may lie further from one edge or both than is given, and one just inside the true gap may be missed."]}, "run_times": {"this_property": ["Our DFT code, r²SCAN single point (32 atoms, 24 k-points): 15 s on 4 vCPUs (AMD EPYC).", "Our DFT code, HSE06 single point with band energies (32 atoms, 16 k-points, bands at 1 k-point): 75 s on 16 vCPUs (AMD EPYC).", "Our DFT code, r²SCAN single point with band energies (32 atoms, 60 k-points, bands at 4 k-points): 20 s on 4 vCPUs (AMD EPYC).", "Our DFT code, r²SCAN DFPT Γ-point phonons, permittivity and Born charges with their ground state (32 atoms, 24 k-points, further k-points of its own for the field's response): 90 s on 16 vCPUs (AMD EPYC).", "pydefect, finite-size charge corrections, 23 runs: 2 to 3 s each on 4 vCPUs, summing to 61 s.", "Its runs, timed or not, include those on the perfect crystal, and the semilocal search for the defect's structures."]}}